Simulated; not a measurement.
{"formula": "Sr2AuAl7", "space_group": "P4mm", "property": "Mössbauer parameters", "of": {"nucleus": "197Au"}, "method": {"name": "r²SCAN", "program": "dft", "known_error": "Those of linear gold(I) were 11 to 38% too small, and those of square-planar gold(III) up to 1.9 mm/s off, most of all where the measured one is near zero."}, "notes": ["Spin–orbit coupling is left out, which can move the gradients at and beside Au. In our tests it moved some heavy elements' by next to nothing, and Bi's in Bi₂Se₃ by over half.", "The line was fitted to shifts from −1.47 to +2.45 mm/s, so one outside that range may be further off."], "caution": "The crystal's structure or ground state is in some doubt; see the notes after the results.", "structure": {"cell": {"a": 4.343, "c": 11.492}, "sites": [["Sr", "1a", 0, 0, 0], ["Sr", "1b", 0.5, 0.5, 0.4958], ["Au", "1a", 0, 0, 0.378], ["Al", "1a", 0, 0, 0.6019], ["Al", "1b", 0.5, 0.5, 0.1115], ["Al", "1b", 0.5, 0.5, 0.8815], ["Al", "2c", 0.5, 0, 0.2505], ["Al", "2c", 0.5, 0, 0.7439]], "relaxed_in": "r²SCAN", "starting_structure": "a guess, made by putting other elements into another crystal's structure, and relaxing or resizing it with learned potentials"}, "values": {"sites": {"Au": {"isomer_shift_mm_per_s": null, "quadrupole_splitting_mm_per_s": -1.62, "Vzz_1e21_V_per_m2": -15.3, "asymmetry": 0, "Vzz_axis": "along c (towards a neighbouring Al)"}}}, "ground_state": {"method": "r²SCAN", "program": "dft", "energy_above_hull_meV_per_atom": 0, "magnetic_order": "none"}, "notes_on_the_results": {"notes": ["The parameters are for atoms at rest. Velocities are for the γ ray of 77.3 keV. The splitting has the sign of eQVzz, for the ground level's tabulated quadrupole moment Q of +547 mb (Stone, IAEA, INDC(NDS)-0833, 2021).", "At Au the isomer shift comes out as +4.86 mm/s.", "By Löwdin's projections in the DFT code, Au's d orbitals hold 9.56 electrons, and dxy + dx²−y² − (dxz + dyz)/2 − dz² is 0.00, with z along the axis of Vzz. These counts move charge from anions to cations, so they compare only between sites with like neighbours, and to about 0.03 electron. A positive imbalance makes Vzz more positive, but uneven p orbitals, which aren't counted, often outweigh it.", "The isomer shift is against a source in Pt, from the density at the nucleus by a straight line that is fitted to the measured shifts of 12 sites. It misses those by nearly a fifth of their range, so the shift isn't given as a value.", "The remaining notes are on the crystal's structure and ground state.", "Learned potentials relaxed some other structures of this formula and put them higher, and DFT didn't calculate them, so one may still be lower."]}, "run_times": {"this_property": ["r²SCAN single point with electric field gradients (10 atoms, 1,960 k-points): 2.2 min on 4 vCPUs (Intel Xeon).", "r²SCAN single point with electric field gradients on a coarser k-mesh as a check (10 atoms, 864 k-points): 73 s on 4 vCPUs (Intel Xeon).", "r²SCAN single point (10 atoms, 384 k-points): 21 s on 4 vCPUs (AMD EPYC).", "Together these used 15 vCPU-minutes."]}}